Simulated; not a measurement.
{"formula": "Ag4S2F3", "space_group": "C2/c", "property": "orbital make-up of the electronic states", "method": {"name": "r²SCAN, with Löwdin's projections of the states", "program": "our DFT code", "known_error": "In our tests on 61 crystals, our DFT code and VASP agreed within 0.05 eV on a centre and 1 point on a share nine times in ten, but another choice of orbitals often changes a share by 10 to 60% of itself, and typically moves a centre by 0.1 eV, or by 0.3 for an early metal's d and 0.7 for a metal's p."}, "notes": ["Our DFT code projects the states on free atoms' orbitals, made orthogonal by Löwdin's method, and our own script averages over energy, so counts and shares are approximate.", "A shell's centre is the mean energy of the middle 80% of its filled states, over all its element's atoms, and its marks are the means around their 10% and 90% points. Its count includes its share of the bonds, so a formally empty shell has one too.", "What a shell has below the lowest energy that is counted, as in the 2s bands of N, O and F, is left out, so its count can be short.", "Energies are from the Fermi level, and states are counted down to −12 eV. A shell may have gaps between its marks, so its centre is a mean and needn't be a level. Weight in a distant band can pull a mark far out, and the centre too.", "Densities of states are of both spins, and are converged to about 5%, except beside narrow peaks and in dips. Those at the Fermi level are averaged over about 0.1 eV, so beside a steep edge they take in its tail.", "The rest of the states lies in shells that aren't named, such as most elements' outer s, or in no orbital, as between the atoms. Most metals' empty p shells aren't projected on, so their neighbours' counts and shares take in part of that weight.", "The remaining notes are on the crystal's structure and ground state.", "r²SCAN puts Cu's and Ag's filled d levels too high, so such a compound's gap is typically 1 to 2 eV too narrow, and can close."], "structure": {"cell": {"a": 14.749, "b": 5.418, "c": 7.23, "beta": 95.37}, "sites": [["Ag", "8f", 0.0588, 0.2178, 0.4449], ["Ag", "8f", 0.1546, 0.2877, 0.851], ["S", "8f", 0.2167, 0.1145, 0.5652], ["F", "4e", 0, 0.8523, 0.25], ["F", "8f", 0.0866, 0.363, 0.1225]], "relaxed_in": "r²SCAN", "starting_structure": "a calculated one from the Alexandria database"}, "values": {"filled_shells": {"Ag 4d": {"electrons_per_atom": 9.8, "centre_eV": -3.08, "lower_mark_eV": -5.0, "upper_mark_eV": -1.7}, "S 3p": {"electrons_per_atom": 4.2, "centre_eV": -4.37, "lower_mark_eV": -6.5, "upper_mark_eV": -0.7}, "F 2p": {"electrons_per_atom": 5.7, "centre_eV": -4.29, "lower_mark_eV": -5.6, "upper_mark_eV": -1.9}}, "states_at_the_fermi_level_per_eV_per_atom": 0.26, "mean_states_per_eV_per_atom_in_ranges_from_the_fermi_level": {"−1.5 to 0 eV": 0.41, "−0.3 to 0 eV": 0.36, "0 to 0.3 eV": 0.33, "0 to 1.5 eV": 0.083}, "shares_at_the_fermi_level_percent": {"S 3p": 50, "Ag 4d": 36, "F 2p": 8, "the rest": 6}, "states_at_the_fermi_level_per_eV_per_atom_of_its_element": {"Ag 4d": 0.21, "S 3p": 0.59, "F 2p": 0.06}}, "ground_state": {"method": "r²SCAN", "program": "our DFT code", "energy_above_hull_meV_per_atom": 15, "magnetic_order": "none"}, "notes_on_the_results": {"notes": ["Within 1.5 eV of the Fermi level the density of states, per eV and atom and averaged over about 0.1 eV, is highest (0.88) at the lower end of that range. Unaveraged, it is under 0.002, as in a gap or a very light band, from about +0.42 to +1.17 eV."]}, "run_times": {"this_property": ["Our DFT code, r²SCAN single point with density of states (18 atoms, 245 k-points, 1,521-point k-mesh for the density of states): 83 s on 16 vCPUs (AMD EPYC)."]}}